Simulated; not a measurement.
{"material": "amorphous Ge₂Ta₂O₉ on GaN", "family": "amorphous insulators on GaN and silicon carbide", "design": {"channel": "GaN", "host": "Ge", "guest": "Ta", "share": 0.5, "nitrogen": 0}, "what": "one periodic stack of amorphous Ge₂Ta₂O₉ and GaN(0001), with two interfaces", "formula": "Ga120Ta16Ge16H18N120O81", "method": "Quenched from the melt with the learned potential PET-MAD, and partly relaxed in r²SCAN with the channel's inner planes held. The barriers use this stack's line-up, HSE06 edges for the channel, and dielectric-dependent PBE0 edges for the vibrating glass. The channel is two mirrored halves, whose backs are capped with hydrogen and face each other across a gap.", "check_against_measurements": {"summary": "Barriers for holes were compared with 18 photoemission values from three groups, mostly of simple oxides on GaN. A change of insulator within one group's values was 0.63 eV off, against 1.03 eV for predicting no change, but among the metal oxides alone it was hardly better than predicting no change. Barriers for electrons failed the same check (1.6 eV off, no better than no change), and oxynitrides, the interface's own dipole and the other properties are unchecked.", "properties": {"barrier for holes": {"bar": "missed, with an error in a change of 0.63 eV, where 0.5 was allowed and predicting no change gives 1.03", "least_change_taken_as_resolved": "0.65 eV"}}, "failed": {"barrier for electrons": "an error in a change of 1.63 eV, against a bar of 0.50 and 1.60 for predicting no change"}}, "known_limit": "Against 12 measured cases on GaN and SiC, ten of this method's conduction edges were within about 0.8 eV, as often high as low. MgO's was about 3 eV too low, and that of an oxide of Al and Ti 1.5 eV too high. So a change in the barrier for electrons between insulators was no better than predicting none.", "caveats": ["By our own rule, a cell is partly crystallised if its cations' strongest Bragg peak is over half a perfect crystal's. Glassy ones have 0.15 to 0.4 of it, and some lie between.", "The hybrid's gaps of these glasses can miss those of real films by about 2 eV either way. Silica's is 9.9 eV against a measured 8.9 (Afanas'ev and Stesmans, 2000), and MgO's barriers on GaN are 2.3 eV for holes and 0.1 for electrons, against a measured 1.2 and 2.8 (Supardan and colleagues, 2019)."], "against_photoemission": "This very pair wasn't compared. In the check's Ta₂O₅ on GaN, the insulator's conduction edge over the channel's valence edge is 0.78 eV above one group's measured value, and the barrier for holes is 0.44 eV above one group's measured value. This design may miss by another amount.", "quench_ps": 13.8, "partly_crystallised": false, "strongest_bragg_peak_of_the_cations": 0.247, "barriers_ev": {"electrons": 1.052, "holes": 2.252}, "r2scan_gap_at_one_k_point_ev": 2.28, "largest_force_left_ev_angstrom": 0.056, "structure_from_learned_potential": {"lattice_angstrom": [[9.567, 5.524, 0.0], [-9.567, 5.524, 0.0], [0.0, 0.0, 46.973]], "sites_fractional": [["Ga", 0.0002, 0.5023, 0.5958], ["Ga", 0.1672, 0.8338, 0.5964], ["Ga", 0.9981, 0.995, 0.5962], ["Ga", 0.1682, 0.3243, 0.6012], ["Ga", 0.3342, 0.6693, 0.5957], ["Ga", 0.3348, 0.163, 0.5941], ["Ga", 0.4973, 0.4956, 0.5997], ["Ga", 0.6663, 0.8326, 0.5968], ["Ga", 0.5019, 0.9995, 0.6001], ["Ga", 0.6667, 0.3308, 0.5991], ["Ga", 0.8351, 0.666, 0.5952], ["Ga", 0.8393, 0.1721, 0.5992], ["N", 0.1654, 0.6662, 0.5825], ["N", 0.3365, 0.9955, 0.5832], ["N", 0.1651, 0.1617, 0.5828], ["N", 0.3308, 0.4956, 0.5857], ["N", 0.5043, 0.8366, 0.5832], ["N", 0.5035, 0.336, 0.5835], ["N", 0.6633, 0.662, 0.5843], ["N", 0.8326, 0.0025, 0.5841], ["N", 0.671, 0.1667, 0.5847], ["N", 0.8307, 0.497, 0.5832], ["N", 0.9995, 0.8322, 0.5819], ["N", 0.0076, 0.3361, 0.585], ["Ga", 0.1663, 0.6667, 0.5416], ["Ga", 0.3344, 0.9988, 0.5421], ["Ga", 0.1661, 0.1664, 0.5419], ["Ga", 0.3326, 0.4983, 0.5432], ["Ga", 0.5011, 0.8351, 0.5422], ["Ga", 0.5018, 0.335, 0.5423], ["Ga", 0.6654, 0.6654, 0.5425], ["Ga", 0.8329, 0.0009, 0.5425], ["Ga", 0.6673, 0.1664, 0.5432], ["Ga", 0.8323, 0.4988, 0.542], ["Ga", 0.0003, 0.8337, 0.5413], ["Ga", 0.0016, 0.3332, 0.543], ["N", 0.0, 0.5, 0.5284], ["N", 0.1667, 0.8333, 0.5284], ["N", 0.0, 0.0, 0.5284], ["N", 0.1667, 0.3333, 0.5284], ["N", 0.3333, 0.6667, 0.5284], ["N", 0.3333, 0.1667, 0.5284], ["N", 0.5, 0.5, 0.5284], ["N", 0.6667, 0.8333, 0.5284], ["N", 0.5, 0.0, 0.5284], ["N", 0.6667, 0.3333, 0.5284], ["N", 0.8333, 0.6667, 0.5284], ["N", 0.8333, 0.1667, 0.5284], ["Ga", 0.0, 0.5, 0.4867], ["Ga", 0.1667, 0.8333, 0.4867], ["Ga", 0.0, 0.0, 0.4867], ["Ga", 0.1667, 0.3333, 0.4867], ["Ga", 0.3333, 0.6667, 0.4867], ["Ga", 0.3333, 0.1667, 0.4867], ["Ga", 0.5, 0.5, 0.4867], ["Ga", 0.6667, 0.8333, 0.4867], ["Ga", 0.5, 0.0, 0.4867], ["Ga", 0.6667, 0.3333, 0.4867], ["Ga", 0.8333, 0.6667, 0.4867], ["Ga", 0.8333, 0.1667, 0.4867], ["N", 0.1667, 0.6667, 0.4731], ["N", 0.3333, 1.0, 0.4731], ["N", 0.1667, 0.1667, 0.4731], ["N", 0.3333, 0.5, 0.4731], ["N", 0.5, 0.8333, 0.4731], ["N", 0.5, 0.3333, 0.4731], ["N", 0.6667, 0.6667, 0.4731], ["N", 0.8333, 1.0, 0.4731], ["N", 0.6667, 0.1667, 0.4731], ["N", 0.8333, 0.5, 0.4731], ["N", 0.0, 0.8333, 0.4731], ["N", 1.0, 0.3333, 0.4731], ["Ga", 0.1667, 0.6667, 0.4314], ["Ga", 0.3333, 1.0, 0.4314], ["Ga", 0.1667, 0.1667, 0.4314], ["Ga", 0.3333, 0.5, 0.4314], ["Ga", 0.5, 0.8333, 0.4314], ["Ga", 0.5, 0.3333, 0.4314], ["Ga", 0.6667, 0.6667, 0.4314], ["Ga", 0.8333, 1.0, 0.4314], ["Ga", 0.6667, 0.1667, 0.4314], ["Ga", 0.8333, 0.5, 0.4314], ["Ga", 0.0, 0.8333, 0.4314], ["Ga", 1.0, 0.3333, 0.4314], ["N", 0.0, 0.5, 0.4178], ["N", 0.1667, 0.8333, 0.4178], ["N", 0.0, 0.0, 0.4178], ["N", 0.1667, 0.3333, 0.4178], ["N", 0.3333, 0.6667, 0.4178], ["N", 0.3333, 0.1667, 0.4178], ["N", 0.5, 0.5, 0.4178], ["N", 0.6667, 0.8333, 0.4178], ["N", 0.5, 0.0, 0.4178], ["N", 0.6667, 0.3333, 0.4178], ["N", 0.8333, 0.6667, 0.4178], ["N", 0.8333, 0.1667, 0.4178], ["Ga", 0.0, 0.5, 0.3762], ["Ga", 0.1667, 0.8333, 0.3762], ["Ga", 0.0, 0.0, 0.3762], ["Ga", 0.1667, 0.3333, 0.3762], ["Ga", 0.3333, 0.6667, 0.3762], ["Ga", 0.3333, 0.1667, 0.3762], ["Ga", 0.5, 0.5, 0.3762], ["Ga", 0.6667, 0.8333, 0.3762], ["Ga", 0.5, 0.0, 0.3762], ["Ga", 0.6667, 0.3333, 0.3762], ["Ga", 0.8333, 0.6667, 0.3762], ["Ga", 0.8333, 0.1667, 0.3762], ["N", 0.1667, 0.6667, 0.3625], ["N", 0.3333, 1.0, 0.3625], ["N", 0.1667, 0.1667, 0.3625], ["N", 0.3333, 0.5, 0.3625], ["N", 0.5, 0.8333, 0.3625], ["N", 0.5, 0.3333, 0.3625], ["N", 0.6667, 0.6667, 0.3625], ["N", 0.8333, 1.0, 0.3625], ["N", 0.6667, 0.1667, 0.3625], ["N", 0.8333, 0.5, 0.3625], ["N", 0.0, 0.8333, 0.3625], ["N", 1.0, 0.3333, 0.3625], ["H", 0.3333, 1.0, 0.3408], ["H", 0.1667, 0.1667, 0.3408], ["H", 0.3333, 0.5, 0.3408], ["H", 0.5, 0.8333, 0.3408], ["H", 0.6667, 0.6667, 0.3408], ["H", 0.6667, 0.1667, 0.3408], ["H", 0.8333, 0.5, 0.3408], ["H", 0.0, 0.8333, 0.3408], ["H", 1.0, 0.3333, 0.3408], ["Ga", 0.0043, 0.5018, 0.9997], ["Ga", 0.1667, 0.8365, 0.9995], ["Ga", 0.0033, 0.0047, 0.0], ["Ga", 0.1763, 0.3414, 0.0003], ["Ga", 0.3384, 0.6707, 0.0001], ["Ga", 0.3441, 0.1678, 0.0037], ["Ga", 0.5014, 0.5013, 0.0001], ["Ga", 0.6734, 0.838, 0.0017], ["Ga", 0.5003, 0.0114, 0.9993], ["Ga", 0.6769, 0.342, 0.9952], ["Ga", 0.8386, 0.6721, 0.001], ["Ga", 0.8365, 0.1676, 0.0011], ["N", 0.1693, 0.6693, 0.0126], ["N", 0.3316, 0.9983, 0.0159], ["N", 0.1772, 0.174, 0.013], ["N", 0.3378, 0.505, 0.0149], ["N", 0.5049, 0.8433, 0.0121], ["N", 0.5095, 0.3367, 0.0124], ["N", 0.668, 0.6661, 0.014], ["N", 0.8392, 0.006, 0.0152], ["N", 0.6718, 0.1742, 0.0122], ["N", 0.8386, 0.5021, 0.0137], ["N", 0.0042, 0.8411, 0.0142], ["N", 0.0055, 0.3359, 0.0134], ["Ga", 0.1667, 0.6668, 0.0547], ["Ga", 0.3327, 0.9989, 0.0564], ["Ga", 0.1676, 0.1676, 0.0552], ["Ga", 0.3338, 0.5005, 0.0556], ["Ga", 0.5006, 0.8351, 0.0546], ["Ga", 0.503, 0.3348, 0.0548], ["Ga", 0.6669, 0.6661, 0.0553], ["Ga", 0.8345, 0.0011, 0.0559], ["Ga", 0.6672, 0.1685, 0.0543], ["Ga", 0.8335, 0.4993, 0.0548], ["Ga", 0.0009, 0.8346, 0.0553], ["Ga", 0.0008, 0.334, 0.0551], ["N", 0.0, 0.5, 0.0689], ["N", 0.1667, 0.8333, 0.0689], ["N", 0.0, 0.0, 0.0689], ["N", 0.1667, 0.3333, 0.0689], ["N", 0.3333, 0.6667, 0.0689], ["N", 0.3333, 0.1667, 0.0689], ["N", 0.5, 0.5, 0.0689], ["N", 0.6667, 0.8333, 0.0689], ["N", 0.5, 0.0, 0.0689], ["N", 0.6667, 0.3333, 0.0689], ["N", 0.8333, 0.6667, 0.0689], ["N", 0.8333, 0.1667, 0.0689], ["Ga", 0.0, 0.5, 0.1106], ["Ga", 0.1667, 0.8333, 0.1106], ["Ga", 0.0, 0.0, 0.1106], ["Ga", 0.1667, 0.3333, 0.1106], ["Ga", 0.3333, 0.6667, 0.1106], ["Ga", 0.3333, 0.1667, 0.1106], ["Ga", 0.5, 0.5, 0.1106], ["Ga", 0.6667, 0.8333, 0.1106], ["Ga", 0.5, 0.0, 0.1106], ["Ga", 0.6667, 0.3333, 0.1106], ["Ga", 0.8333, 0.6667, 0.1106], ["Ga", 0.8333, 0.1667, 0.1106], ["N", 0.1667, 0.6667, 0.1242], ["N", 0.3333, 1.0, 0.1242], ["N", 0.1667, 0.1667, 0.1242], ["N", 0.3333, 0.5, 0.1242], ["N", 0.5, 0.8333, 0.1242], ["N", 0.5, 0.3333, 0.1242], ["N", 0.6667, 0.6667, 0.1242], ["N", 0.8333, 1.0, 0.1242], ["N", 0.6667, 0.1667, 0.1242], ["N", 0.8333, 0.5, 0.1242], ["N", 0.0, 0.8333, 0.1242], ["N", 1.0, 0.3333, 0.1242], ["Ga", 0.1667, 0.6667, 0.1659], ["Ga", 0.3333, 1.0, 0.1659], ["Ga", 0.1667, 0.1667, 0.1659], ["Ga", 0.3333, 0.5, 0.1659], ["Ga", 0.5, 0.8333, 0.1659], ["Ga", 0.5, 0.3333, 0.1659], ["Ga", 0.6667, 0.6667, 0.1659], ["Ga", 0.8333, 1.0, 0.1659], ["Ga", 0.6667, 0.1667, 0.1659], ["Ga", 0.8333, 0.5, 0.1659], ["Ga", 0.0, 0.8333, 0.1659], ["Ga", 1.0, 0.3333, 0.1659], ["N", 0.0, 0.5, 0.1795], ["N", 0.1667, 0.8333, 0.1795], ["N", 0.0, 0.0, 0.1795], ["N", 0.1667, 0.3333, 0.1795], ["N", 0.3333, 0.6667, 0.1795], ["N", 0.3333, 0.1667, 0.1795], ["N", 0.5, 0.5, 0.1795], ["N", 0.6667, 0.8333, 0.1795], ["N", 0.5, 0.0, 0.1795], ["N", 0.6667, 0.3333, 0.1795], ["N", 0.8333, 0.6667, 0.1795], ["N", 0.8333, 0.1667, 0.1795], ["Ga", 0.0, 0.5, 0.2212], ["Ga", 0.1667, 0.8333, 0.2212], ["Ga", 0.0, 0.0, 0.2212], ["Ga", 0.1667, 0.3333, 0.2212], ["Ga", 0.3333, 0.6667, 0.2212], ["Ga", 0.3333, 0.1667, 0.2212], ["Ga", 0.5, 0.5, 0.2212], ["Ga", 0.6667, 0.8333, 0.2212], ["Ga", 0.5, 0.0, 0.2212], ["Ga", 0.6667, 0.3333, 0.2212], ["Ga", 0.8333, 0.6667, 0.2212], ["Ga", 0.8333, 0.1667, 0.2212], ["N", 0.1667, 0.6667, 0.2348], ["N", 0.3333, 1.0, 0.2348], ["N", 0.1667, 0.1667, 0.2348], ["N", 0.3333, 0.5, 0.2348], ["N", 0.5, 0.8333, 0.2348], ["N", 0.5, 0.3333, 0.2348], ["N", 0.6667, 0.6667, 0.2348], ["N", 0.8333, 1.0, 0.2348], ["N", 0.6667, 0.1667, 0.2348], ["N", 0.8333, 0.5, 0.2348], ["N", 0.0, 0.8333, 0.2348], ["N", 1.0, 0.3333, 0.2348], ["H", 0.3333, 1.0, 0.2565], ["H", 0.1667, 0.1667, 0.2565], ["H", 0.3333, 0.5, 0.2565], ["H", 0.5, 0.8333, 0.2565], ["H", 0.6667, 0.6667, 0.2565], ["H", 0.6667, 0.1667, 0.2565], ["H", 0.8333, 0.5, 0.2565], ["H", 0.0, 0.8333, 0.2565], ["H", 1.0, 0.3333, 0.2565], ["O", 0.0155, 0.0576, 0.9632], ["O", 0.7946, 0.9878, 0.8018], ["O", 0.1679, 0.2434, 0.6377], ["O", 0.2488, 0.8989, 0.8184], ["O", 0.5216, 0.187, 0.7446], ["O", 0.959, 0.3596, 0.9036], ["O", 0.4711, 0.0971, 0.9671], ["Ta", 0.0113, 0.1144, 0.6651], ["O", 0.1528, 0.6791, 0.6778], ["O", 0.2765, 0.1346, 0.9379], ["O", 0.5564, 0.4802, 0.8743], ["O", 0.1352, 0.7357, 0.8703], ["Ta", 0.8414, 0.4317, 0.812], ["O", 0.9922, 0.481, 0.9577], ["O", 0.6727, 0.8028, 0.6358], ["O", 0.6582, 0.1613, 0.6902], ["O", 0.358, 0.6583, 0.962], ["O", 0.0117, 0.2587, 0.6853], ["O", 0.8575, 0.6841, 0.6348], ["Ta", 0.1541, 0.2428, 0.7717], ["O", 0.3215, 0.2107, 0.8566], ["Ta", 0.67, 0.6137, 0.8465], ["Ge", 0.6609, 0.2568, 0.7198], ["O", 0.9, 0.2107, 0.6381], ["O", 0.2448, 0.6297, 0.7769], ["Ta", 0.3568, 0.3866, 0.8681], ["Ge", 0.4427, 0.2468, 0.7681], ["O", 0.5204, 0.4323, 0.7699], ["O", 0.9258, 0.6864, 0.684], ["Ge", 0.4415, 0.8537, 0.9069], ["Ge", 0.0269, 0.6843, 0.6529], ["O", 0.8006, 0.5014, 0.7771], ["O", 0.458, 0.4748, 0.9624], ["O", 0.1696, 0.3736, 0.9603], ["Ge", 0.328, 0.0067, 0.9439], ["O", 0.7443, 0.8478, 0.9664], ["Ta", 0.33, 0.2506, 0.6633], ["O", 0.4624, 0.2094, 0.6804], ["Ge", 0.8707, 0.5417, 0.9458], ["O", 0.1281, 0.1141, 0.8038], ["O", 0.0942, 0.9438, 0.8548], ["O", 0.3535, 0.9486, 0.9108], ["Ta", 0.095, 0.5001, 0.7559], ["O", 0.2625, 0.6515, 0.8349], ["Ta", 0.0064, 0.7797, 0.8866], ["O", 0.1645, 0.3488, 0.8581], ["Ta", 0.2289, 0.0609, 0.8282], ["O", 0.8963, 0.6865, 0.9645], ["O", 0.4048, 0.656, 0.6831], ["Ta", 0.0013, 0.3081, 0.9405], ["O", 0.8722, 0.9462, 0.6846], ["O", 0.3961, 0.1693, 0.8015], ["O", 0.3509, 0.6732, 0.906], ["Ge", 0.1592, 0.733, 0.8335], ["O", 0.1592, 0.3854, 0.7431], ["O", 0.3237, 0.4062, 0.9059], ["O", 0.9248, 0.3732, 0.8442], ["Ta", 0.798, 0.1502, 0.7734], ["Ge", 0.8941, 0.5408, 0.705], ["Ge", 0.7123, 0.9336, 0.8733], ["O", 0.8459, 0.7018, 0.8642], ["O", 0.2411, 0.398, 0.7969], ["Ge", 0.4801, 0.5551, 0.6738], ["O", 0.6933, 0.665, 0.8057], ["O", 0.7139, 0.3952, 0.9567], ["O", 0.4575, 0.4647, 0.6399], ["O", 0.7221, 0.4406, 0.7181], ["Ta", 0.6837, 0.8396, 0.7794], ["O", 0.7869, 0.2417, 0.7413], ["O", 0.7181, 0.4678, 0.832], ["O", 0.9766, 0.5165, 0.6352], ["Ge", 0.6914, 0.5705, 0.7739], ["O", 0.7304, 0.7251, 0.7548], ["O", 0.5543, 0.9325, 0.8768], ["O", 0.1978, 0.8609, 0.9613], ["O", 0.6698, 0.7848, 0.8533], ["O", 0.0488, 0.1923, 0.9144], ["Ge", 0.2712, 0.6428, 0.661], ["O", 0.9711, 0.3841, 0.7833], ["O", 0.5042, 0.7416, 0.7952], ["O", 0.9639, 0.1442, 0.7629], ["Ge", 0.9876, 0.3711, 0.6596], ["O", 0.3542, 0.7374, 0.6313], ["Ge", 0.5738, 0.1741, 0.6584], ["O", 0.954, 0.9677, 0.6346], ["O", 0.0067, 0.6166, 0.816], ["O", 0.0451, 0.9232, 0.9122], ["O", 0.383, 0.3977, 0.6914], ["O", 0.581, 0.6722, 0.9224], ["Ta", 0.9797, 0.2843, 0.8692], ["O", 0.5637, 0.9156, 0.9356], ["O", 0.6757, 0.3243, 0.6379], ["O", 0.9273, 0.6213, 0.9118], ["Ta", 0.3967, 0.5567, 0.9353], ["O", 0.5285, 0.0252, 0.6387], ["O", 0.3656, 0.1696, 0.6317], ["Ta", 0.3409, 0.5883, 0.8089], ["O", 0.2773, 0.205, 0.7526], ["O", 0.6627, 0.9676, 0.7567], ["Ge", 0.0981, 0.0777, 0.9315], ["O", 0.1399, 0.8333, 0.6345], ["O", 0.8511, 0.1857, 0.9611], ["Ge", 0.677, 0.8467, 0.9341], ["O", 0.6564, 0.6504, 0.6823], ["O", 0.1656, 0.1128, 0.6822], ["O", 0.8486, 0.0973, 0.8611], ["O", 0.1686, 0.4663, 0.6496], ["O", 0.8997, 0.4117, 0.6855], ["O", 0.017, 0.5825, 0.7328], ["Ta", 0.7987, 0.7906, 0.6591], ["O", 0.7912, 0.9293, 0.9055], ["O", 0.7343, 0.2287, 0.8017], ["O", 0.4363, 0.531, 0.8365]]}, "structure_after_r2scan": {"lattice_angstrom": [[9.567, 5.524, 0.0], [-9.567, 5.524, 0.0], [0.0, 0.0, 46.973]], "sites_fractional": [["Ga", 0.9991, 0.5016, 0.596], ["Ga", 0.1652, 0.8325, 0.5967], ["Ga", 0.9967, 0.9944, 0.5959], ["Ga", 0.168, 0.3247, 0.6006], ["Ga", 0.3325, 0.6683, 0.5957], ["Ga", 0.3356, 0.1627, 0.5954], ["Ga", 0.4967, 0.4961, 0.5995], ["Ga", 0.6648, 0.8319, 0.5964], ["Ga", 0.5008, 0.9978, 0.5989], ["Ga", 0.6665, 0.3304, 0.5985], ["Ga", 0.8336, 0.6654, 0.595], ["Ga", 0.8384, 0.171, 0.5989], ["N", 0.1642, 0.6658, 0.5827], ["N", 0.3343, 0.9954, 0.5834], ["N", 0.166, 0.1615, 0.5835], ["N", 0.3304, 0.4956, 0.5856], ["N", 0.5024, 0.8346, 0.583], ["N", 0.502, 0.3353, 0.5839], ["N", 0.6625, 0.6618, 0.5842], ["N", 0.8317, 0.0017, 0.584], ["N", 0.6704, 0.166, 0.5843], ["N", 0.8303, 0.4969, 0.5832], ["N", 0.9986, 0.8318, 0.582], ["N", 0.0069, 0.3359, 0.585], ["Ga", 0.1661, 0.6668, 0.5417], ["Ga", 0.3338, 0.9989, 0.5421], ["Ga", 0.1666, 0.1663, 0.5421], ["Ga", 0.3326, 0.4985, 0.543], ["Ga", 0.5008, 0.8347, 0.542], ["Ga", 0.5013, 0.3346, 0.5424], ["Ga", 0.6654, 0.6654, 0.5423], ["Ga", 0.8328, 0.0008, 0.5423], ["Ga", 0.6673, 0.1664, 0.5428], ["Ga", 0.8323, 0.4989, 0.5419], ["Ga", 0.0003, 0.8336, 0.5413], ["Ga", 0.0014, 0.3335, 0.5428], ["N", 0.0, 0.5, 0.5284], ["N", 0.1667, 0.8333, 0.5284], ["N", 0.0, 0.0, 0.5284], ["N", 0.1667, 0.3333, 0.5284], ["N", 0.3333, 0.6667, 0.5284], ["N", 0.3333, 0.1667, 0.5284], ["N", 0.5, 0.5, 0.5284], ["N", 0.6667, 0.8333, 0.5284], ["N", 0.5, 0.0, 0.5284], ["N", 0.6667, 0.3333, 0.5284], ["N", 0.8333, 0.6667, 0.5284], ["N", 0.8333, 0.1667, 0.5284], ["Ga", 0.0, 0.5, 0.4867], ["Ga", 0.1667, 0.8333, 0.4867], ["Ga", 0.0, 0.0, 0.4867], ["Ga", 0.1667, 0.3333, 0.4867], ["Ga", 0.3333, 0.6667, 0.4867], ["Ga", 0.3333, 0.1667, 0.4867], ["Ga", 0.5, 0.5, 0.4867], ["Ga", 0.6667, 0.8333, 0.4867], ["Ga", 0.5, 0.0, 0.4867], ["Ga", 0.6667, 0.3333, 0.4867], ["Ga", 0.8333, 0.6667, 0.4867], ["Ga", 0.8333, 0.1667, 0.4867], ["N", 0.1667, 0.6667, 0.4731], ["N", 0.3333, 1.0, 0.4731], ["N", 0.1667, 0.1667, 0.4731], ["N", 0.3333, 0.5, 0.4731], ["N", 0.5, 0.8333, 0.4731], ["N", 0.5, 0.3333, 0.4731], ["N", 0.6667, 0.6667, 0.4731], ["N", 0.8333, 1.0, 0.4731], ["N", 0.6667, 0.1667, 0.4731], ["N", 0.8333, 0.5, 0.4731], ["N", 0.0, 0.8333, 0.4731], ["N", 1.0, 0.3333, 0.4731], ["Ga", 0.1667, 0.6667, 0.4314], ["Ga", 0.3333, 1.0, 0.4314], ["Ga", 0.1667, 0.1667, 0.4314], ["Ga", 0.3333, 0.5, 0.4314], ["Ga", 0.5, 0.8333, 0.4314], ["Ga", 0.5, 0.3333, 0.4314], ["Ga", 0.6667, 0.6667, 0.4314], ["Ga", 0.8333, 1.0, 0.4314], ["Ga", 0.6667, 0.1667, 0.4314], ["Ga", 0.8333, 0.5, 0.4314], ["Ga", 0.0, 0.8333, 0.4314], ["Ga", 1.0, 0.3333, 0.4314], ["N", 0.0, 0.5, 0.4178], ["N", 0.1667, 0.8333, 0.4178], ["N", 0.0, 0.0, 0.4178], ["N", 0.1667, 0.3333, 0.4178], ["N", 0.3333, 0.6667, 0.4178], ["N", 0.3333, 0.1667, 0.4178], ["N", 0.5, 0.5, 0.4178], ["N", 0.6667, 0.8333, 0.4178], ["N", 0.5, 0.0, 0.4178], ["N", 0.6667, 0.3333, 0.4178], ["N", 0.8333, 0.6667, 0.4178], ["N", 0.8333, 0.1667, 0.4178], ["Ga", 0.0, 0.5, 0.3762], ["Ga", 0.1667, 0.8333, 0.3762], ["Ga", 0.0, 0.0, 0.3762], ["Ga", 0.1667, 0.3333, 0.3762], ["Ga", 0.3333, 0.6667, 0.3762], ["Ga", 0.3333, 0.1667, 0.3762], ["Ga", 0.5, 0.5, 0.3762], ["Ga", 0.6667, 0.8333, 0.3762], ["Ga", 0.5, 0.0, 0.3762], ["Ga", 0.6667, 0.3333, 0.3762], ["Ga", 0.8333, 0.6667, 0.3762], ["Ga", 0.8333, 0.1667, 0.3762], ["N", 0.1667, 0.6667, 0.3625], ["N", 0.3333, 1.0, 0.3625], ["N", 0.1667, 0.1667, 0.3625], ["N", 0.3333, 0.5, 0.3625], ["N", 0.5, 0.8333, 0.3625], ["N", 0.5, 0.3333, 0.3625], ["N", 0.6667, 0.6667, 0.3625], ["N", 0.8333, 1.0, 0.3625], ["N", 0.6667, 0.1667, 0.3625], ["N", 0.8333, 0.5, 0.3625], ["N", 0.0, 0.8333, 0.3625], ["N", 1.0, 0.3333, 0.3625], ["H", 0.3333, 1.0, 0.3408], ["H", 0.1667, 0.1667, 0.3408], ["H", 0.3333, 0.5, 0.3408], ["H", 0.5, 0.8333, 0.3408], ["H", 0.6667, 0.6667, 0.3408], ["H", 0.6667, 0.1667, 0.3408], ["H", 0.8333, 0.5, 0.3408], ["H", 0.0, 0.8333, 0.3408], ["H", 1.0, 0.3333, 0.3408], ["Ga", 1.0, 0.4996, 0.9994], ["Ga", 0.1626, 0.8347, 0.0002], ["Ga", 0.0009, 0.0037, 0.9999], ["Ga", 0.1719, 0.338, 0.9993], ["Ga", 0.3341, 0.6684, 0.0007], ["Ga", 0.345, 0.1637, 0.0011], ["Ga", 0.4954, 0.4973, 0.9998], ["Ga", 0.6697, 0.8361, 0.0015], ["Ga", 0.4931, 0.0101, 0.9997], ["Ga", 0.6723, 0.3418, 0.9961], ["Ga", 0.8342, 0.6701, 0.0011], ["Ga", 0.8311, 0.1646, 0.0013], ["N", 0.1647, 0.6669, 0.0126], ["N", 0.3272, 0.9946, 0.0166], ["N", 0.1769, 0.172, 0.0119], ["N", 0.3324, 0.5017, 0.0149], ["N", 0.5014, 0.8423, 0.0119], ["N", 0.5055, 0.3348, 0.0127], ["N", 0.6629, 0.6637, 0.0137], ["N", 0.8358, 0.0037, 0.015], ["N", 0.6658, 0.1716, 0.012], ["N", 0.8361, 0.5009, 0.0138], ["N", 0.9994, 0.8387, 0.0143], ["N", 0.0015, 0.3334, 0.0131], ["Ga", 0.1659, 0.6666, 0.0548], ["Ga", 0.3323, 0.999, 0.0567], ["Ga", 0.1685, 0.1677, 0.0545], ["Ga", 0.3331, 0.4998, 0.0556], ["Ga", 0.5001, 0.8352, 0.0547], ["Ga", 0.5016, 0.3339, 0.0547], ["Ga", 0.666, 0.6655, 0.0552], ["Ga", 0.8342, 0.0007, 0.0558], ["Ga", 0.6662, 0.168, 0.0545], ["Ga", 0.8334, 0.4994, 0.0549], ["Ga", 0.0002, 0.8344, 0.0554], ["Ga", 0.0007, 0.3339, 0.055], ["N", 0.0, 0.5, 0.0689], ["N", 0.1667, 0.8333, 0.0689], ["N", 0.0, 0.0, 0.0689], ["N", 0.1667, 0.3333, 0.0689], ["N", 0.3333, 0.6667, 0.0689], ["N", 0.3333, 0.1667, 0.0689], ["N", 0.5, 0.5, 0.0689], ["N", 0.6667, 0.8333, 0.0689], ["N", 0.5, 0.0, 0.0689], ["N", 0.6667, 0.3333, 0.0689], ["N", 0.8333, 0.6667, 0.0689], ["N", 0.8333, 0.1667, 0.0689], ["Ga", 0.0, 0.5, 0.1106], ["Ga", 0.1667, 0.8333, 0.1106], ["Ga", 0.0, 0.0, 0.1106], ["Ga", 0.1667, 0.3333, 0.1106], ["Ga", 0.3333, 0.6667, 0.1106], ["Ga", 0.3333, 0.1667, 0.1106], ["Ga", 0.5, 0.5, 0.1106], ["Ga", 0.6667, 0.8333, 0.1106], ["Ga", 0.5, 0.0, 0.1106], ["Ga", 0.6667, 0.3333, 0.1106], ["Ga", 0.8333, 0.6667, 0.1106], ["Ga", 0.8333, 0.1667, 0.1106], ["N", 0.1667, 0.6667, 0.1242], ["N", 0.3333, 1.0, 0.1242], ["N", 0.1667, 0.1667, 0.1242], ["N", 0.3333, 0.5, 0.1242], ["N", 0.5, 0.8333, 0.1242], ["N", 0.5, 0.3333, 0.1242], ["N", 0.6667, 0.6667, 0.1242], ["N", 0.8333, 1.0, 0.1242], ["N", 0.6667, 0.1667, 0.1242], ["N", 0.8333, 0.5, 0.1242], ["N", 0.0, 0.8333, 0.1242], ["N", 1.0, 0.3333, 0.1242], ["Ga", 0.1667, 0.6667, 0.1659], ["Ga", 0.3333, 1.0, 0.1659], ["Ga", 0.1667, 0.1667, 0.1659], ["Ga", 0.3333, 0.5, 0.1659], ["Ga", 0.5, 0.8333, 0.1659], ["Ga", 0.5, 0.3333, 0.1659], ["Ga", 0.6667, 0.6667, 0.1659], ["Ga", 0.8333, 1.0, 0.1659], ["Ga", 0.6667, 0.1667, 0.1659], ["Ga", 0.8333, 0.5, 0.1659], ["Ga", 0.0, 0.8333, 0.1659], ["Ga", 1.0, 0.3333, 0.1659], ["N", 0.0, 0.5, 0.1795], ["N", 0.1667, 0.8333, 0.1795], ["N", 0.0, 0.0, 0.1795], ["N", 0.1667, 0.3333, 0.1795], ["N", 0.3333, 0.6667, 0.1795], ["N", 0.3333, 0.1667, 0.1795], ["N", 0.5, 0.5, 0.1795], ["N", 0.6667, 0.8333, 0.1795], ["N", 0.5, 0.0, 0.1795], ["N", 0.6667, 0.3333, 0.1795], ["N", 0.8333, 0.6667, 0.1795], ["N", 0.8333, 0.1667, 0.1795], ["Ga", 0.0, 0.5, 0.2212], ["Ga", 0.1667, 0.8333, 0.2212], ["Ga", 0.0, 0.0, 0.2212], ["Ga", 0.1667, 0.3333, 0.2212], ["Ga", 0.3333, 0.6667, 0.2212], ["Ga", 0.3333, 0.1667, 0.2212], ["Ga", 0.5, 0.5, 0.2212], ["Ga", 0.6667, 0.8333, 0.2212], ["Ga", 0.5, 0.0, 0.2212], ["Ga", 0.6667, 0.3333, 0.2212], ["Ga", 0.8333, 0.6667, 0.2212], ["Ga", 0.8333, 0.1667, 0.2212], ["N", 0.1667, 0.6667, 0.2348], ["N", 0.3333, 1.0, 0.2348], ["N", 0.1667, 0.1667, 0.2348], ["N", 0.3333, 0.5, 0.2348], ["N", 0.5, 0.8333, 0.2348], ["N", 0.5, 0.3333, 0.2348], ["N", 0.6667, 0.6667, 0.2348], ["N", 0.8333, 1.0, 0.2348], ["N", 0.6667, 0.1667, 0.2348], ["N", 0.8333, 0.5, 0.2348], ["N", 0.0, 0.8333, 0.2348], ["N", 1.0, 0.3333, 0.2348], ["H", 0.3333, 1.0, 0.2565], ["H", 0.1667, 0.1667, 0.2565], ["H", 0.3333, 0.5, 0.2565], ["H", 0.5, 0.8333, 0.2565], ["H", 0.6667, 0.6667, 0.2565], ["H", 0.6667, 0.1667, 0.2565], ["H", 0.8333, 0.5, 0.2565], ["H", 0.0, 0.8333, 0.2565], ["H", 1.0, 0.3333, 0.2565], ["O", 0.0051, 0.0553, 0.9632], ["O", 0.7522, 0.9518, 0.8017], ["O", 0.174, 0.2462, 0.638], ["O", 0.2032, 0.8727, 0.8175], ["O", 0.4701, 0.166, 0.7408], ["O", 0.9267, 0.3414, 0.904], ["O", 0.4393, 0.1029, 0.9683], ["Ta", 0.0103, 0.1124, 0.6655], ["O", 0.1515, 0.6782, 0.6786], ["O", 0.2496, 0.1229, 0.9324], ["O", 0.5172, 0.452, 0.8741], ["O", 0.0993, 0.7173, 0.8699], ["Ta", 0.798, 0.4012, 0.8126], ["O", 0.9787, 0.4752, 0.9574], ["O", 0.6703, 0.8044, 0.6356], ["O", 0.6438, 0.1478, 0.6886], ["O", 0.342, 0.649, 0.9627], ["O", 0.007, 0.2545, 0.6854], ["O", 0.8529, 0.6833, 0.6345], ["Ta", 0.1049, 0.2173, 0.7716], ["O", 0.2827, 0.1861, 0.8551], ["Ta", 0.6296, 0.5869, 0.8465], ["Ge", 0.6052, 0.2381, 0.7146], ["O", 0.9002, 0.208, 0.6379], ["O", 0.1989, 0.6051, 0.7788], ["Ta", 0.3183, 0.3616, 0.868], ["Ge", 0.3952, 0.2219, 0.766], ["O", 0.4777, 0.4069, 0.769], ["O", 0.9166, 0.6761, 0.6839], ["Ge", 0.4118, 0.8363, 0.9079], ["Ge", 0.0249, 0.6801, 0.6539], ["O", 0.7573, 0.4725, 0.7776], ["O", 0.437, 0.4604, 0.9628], ["O", 0.1549, 0.3674, 0.9589], ["Ge", 0.3046, 0.0036, 0.943], ["O", 0.7291, 0.844, 0.9654], ["Ta", 0.3292, 0.2559, 0.6634], ["O", 0.4717, 0.2192, 0.682], ["Ge", 0.8532, 0.5325, 0.9457], ["O", 0.0827, 0.0876, 0.8031], ["O", 0.0535, 0.9212, 0.8543], ["O", 0.3315, 0.9384, 0.911], ["Ta", 0.0516, 0.4784, 0.7567], ["O", 0.2282, 0.6324, 0.8355], ["Ta", 0.9698, 0.7617, 0.8855], ["O", 0.1252, 0.3232, 0.858], ["Ta", 0.187, 0.0371, 0.8269], ["O", 0.8794, 0.6782, 0.964], ["O", 0.4027, 0.6546, 0.6839], ["Ta", 0.9816, 0.2992, 0.9401], ["O", 0.8757, 0.9448, 0.6847], ["O", 0.3491, 0.14, 0.7991], ["O", 0.3187, 0.6558, 0.9076], ["Ge", 0.1195, 0.7075, 0.8331], ["O", 0.1153, 0.3649, 0.7434], ["O", 0.2896, 0.3911, 0.9056], ["O", 0.8829, 0.3451, 0.8446], ["Ta", 0.7479, 0.129, 0.771], ["Ge", 0.8652, 0.5227, 0.7042], ["Ge", 0.6761, 0.9091, 0.8727], ["O", 0.8075, 0.6776, 0.8636], ["O", 0.1966, 0.3716, 0.7968], ["Ge", 0.4809, 0.5576, 0.6741], ["O", 0.6483, 0.6322, 0.8058], ["O", 0.6996, 0.3851, 0.9573], ["O", 0.4579, 0.4669, 0.6403], ["O", 0.6913, 0.4264, 0.7156], ["Ta", 0.6423, 0.8134, 0.7783], ["O", 0.727, 0.219, 0.7409], ["O", 0.6776, 0.4398, 0.8328], ["O", 0.9735, 0.5138, 0.6356], ["Ge", 0.6496, 0.5426, 0.7738], ["O", 0.6929, 0.6978, 0.7548], ["O", 0.5193, 0.9092, 0.877], ["O", 0.1799, 0.8607, 0.9618], ["O", 0.6283, 0.7577, 0.8532], ["O", 0.0162, 0.1751, 0.9134], ["Ge", 0.2684, 0.6403, 0.6617], ["O", 0.9236, 0.3548, 0.7829], ["O", 0.4613, 0.7091, 0.7939], ["O", 0.9149, 0.1206, 0.7619], ["Ge", 0.9819, 0.3671, 0.6599], ["O", 0.3522, 0.7303, 0.6317], ["Ge", 0.5665, 0.1679, 0.6565], ["O", 0.9542, 0.9691, 0.6345], ["O", 0.9671, 0.587, 0.8161], ["O", 0.0078, 0.9022, 0.9121], ["O", 0.3852, 0.3997, 0.692], ["O", 0.5524, 0.6543, 0.923], ["Ta", 0.9418, 0.2594, 0.8697], ["O", 0.538, 0.9017, 0.936], ["O", 0.6759, 0.32, 0.6373], ["O", 0.8966, 0.6036, 0.9111], ["Ta", 0.3676, 0.538, 0.9361], ["O", 0.519, 0.0173, 0.6375], ["O", 0.3756, 0.1723, 0.6334], ["Ta", 0.2991, 0.5625, 0.809], ["O", 0.2285, 0.1832, 0.7517], ["O", 0.617, 0.9422, 0.7564], ["Ge", 0.0684, 0.0614, 0.9297], ["O", 0.1358, 0.8288, 0.635], ["O", 0.8345, 0.178, 0.9613], ["Ge", 0.649, 0.8296, 0.934], ["O", 0.6567, 0.6533, 0.6823], ["O", 0.1688, 0.116, 0.6824], ["O", 0.8113, 0.0729, 0.8607], ["O", 0.1642, 0.4634, 0.651], ["O", 0.8898, 0.4022, 0.6858], ["O", 0.979, 0.5651, 0.7336], ["Ta", 0.7971, 0.7913, 0.6583], ["O", 0.7583, 0.9056, 0.9045], ["O", 0.6875, 0.2008, 0.8016], ["O", 0.394, 0.5028, 0.8368]]}, "definitions": "The barrier for holes is the channel's valence edge less the insulator's, and that for electrons is the insulator's conduction edge less the channel's. By our own rule, the glass's valence edge passes over one filled level for every 20 anions, which in oxides usually puts it 0.2 to 0.7 eV under the highest, and with nitrogen can put it further. Its conduction edge passes over up to as many empty levels that are spread over fewer than ten atoms.", "run_times": ["r²SCAN and HSE06 on the channel's crystal (4 atoms): 11 s on 16 vCPUs (Intel Xeon).", "melt, quench and vibrations of the glass with PET-MAD, 6 runs (104 atoms): 2,083 to 2,254 s each on 4 vCPUs (AMD EPYC).", "r²SCAN relaxation of the glass in the DFT code, 6 runs (104 atoms): 156 to 1,776 s each on 16 vCPUs (AMD EPYC, Intel Xeon).", "levels of the glass in the DFT code, once with HSE06 and twice with dielectric-dependent PBE0, 6 runs (104 atoms): 282 to 1,200 s each on 16 vCPUs (AMD EPYC, Intel Xeon).", "melt and quench of the insulator on the channel with PET-MAD, 10 runs (281 atoms): 874 to 1,726 s each on 16 vCPUs (AMD EPYC, Intel Xeon).", "r²SCAN relaxation of the stack in the DFT code, 10 runs (371 atoms): 359 to 743 s each on 16 vCPUs (AMD EPYC, Intel Xeon)."]}